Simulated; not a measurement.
{"formula": "SrAuGa2Sn", "space_group": "Imm2", "property": "Bader charges", "method": {"name": "r²SCAN, with Bader's analysis of the density", "program": "our DFT code", "known_error": "In our tests on over 100 crystals, our DFT code's and VASP's mean charges of an element differed by 0.01 e in the median, and by about 0.3 e at most, in perchlorates, where our DFT code's match a calculation with all the electrons."}, "notes": ["Sites are numbered by element in the order of the structure's list, and are given only where an element's atoms differ by 0.05 e or more.", "A Bader charge is not an oxidation state: in a salt it's usually smaller, and in an alloy it also counts how the atoms share the space.", "Our own script averages the atoms' charges, and gives any maximum of the density on a bond between two like atoms of a non-metal or metalloid to those atoms.", "Electrons between the atoms, as in an electride, count as an atom's unless the density has a maximum there.", "The values leave out spin–orbit coupling.", "The remaining notes are on the crystal's structure and ground state.", "r²SCAN puts grey tin, the reference for Sn, about 0.1 eV per atom too far below white tin, the metal (against the real difference in Mehl et al., arXiv:2010.07168). So a metal's formation energy can be about 0.1 eV too high for each Sn atom, as our fit to measured intermetallics also finds, with a wide scatter. That changes its energy above the hull only where elemental Sn is a competing phase."], "structure": {"cell": {"a": 4.659, "b": 4.38, "c": 11.347}, "sites": [["Sr", "2a", 0, 0, 0], ["Au", "2a", 0, 0, 0.3825], ["Ga", "2a", 0, 0, 0.6044], ["Ga", "2b", 0, 0.5, 0.2427], ["Sn", "2b", 0, 0.5, 0.7517]], "relaxed_in": "r²SCAN", "starting_structure": "a calculated one from the Alexandria database"}, "values": {"mean_charges_e": {"Sr": 1.42, "Au": -1.19, "Ga": -0.1, "Sn": -0.02}, "charges_of_unlike_sites_e": {"Ga1": -0.2, "Ga2": -0.01}, "mean_basin_volumes_Å3": {"Sr": 19.7, "Au": 28.6, "Ga": 20.9, "Sn": 25.7}}, "ground_state": {"method": "r²SCAN", "program": "our DFT code", "energy_above_hull_meV_per_atom": 14, "magnetic_order": "none"}, "run_times": {"this_property": ["Our DFT code, r²SCAN single point with Bader charges (5 atoms, 864 k-points): 40 s on 4 vCPUs (AMD EPYC)."]}}